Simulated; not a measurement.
{"formula": "TiCoPtCu", "space_group": "Pmmm", "property": "magnetic ground state among collinear orders", "method": {"name": "r²SCAN", "program": "dft", "known_error": "On metals of V to Ni other than oxides and halides in our tests, it told rightly whether a magnet has a net moment or is an antiferromagnet in 82 of 96, made strong magnets' net moments 14% too large on average, and gave moments to 13 of 22 that have no magnetic order. Its competing phases and elements may have used any of our builds. Put on one zero, their energies agreed within 0.13 meV per atom in nine of ten, but about one magnetic run in fifty ended in another state."}, "notes": ["The moments are spins alone, and a site's is that within a sphere whose radius is about 0.4 of its atom's shortest bond.", "The values with spin–orbit coupling rest on a further run, with no atom moved and the spins started along c. All the others leave it out.", "r²SCAN puts the magnetic metals Cr, Fe and Co too low in energy beside many of their compounds, so one that has been made can seem unstable, most of all where that element is among its competing phases.", "Plain r²SCAN's moments in the antiferromagnetic metals that we tested were about right where the measured ones are large, but 1 to 2 μB too high where those are about 2 μB or less. Plain r²SCAN also gives moments, small or large, to many metals that have no magnetic order."], "caution": "Some of these results are doubtful; see the notes after them.", "values": {"magnetic_order": "antiferromagnetic", "kind_of_order_is_decided_in_this_method": true, "net_moment_μB_per_formula_unit": 0.0, "site_moments_μB": {"Ti": [0.19, -0.19], "Co": [1.02, -1.02]}, "with_spin_orbit": {"sizes_of_spin_moments_μB": {"Ti": 0.18, "Co": 1.01}}, "without_it_on_the_same_k_points": {"sizes_of_spin_moments_μB": {"Ti": 0.19, "Co": 1.03}}, "list_of_orders": [{"order": "the ground state's order (spins opposed in none of the Co–Co pairs at 3.51 Å, none at 3.74 Å and all at 3.93 Å)", "energy_meV_per_magnetic_atom": -9.1}, {"order": "spins opposed in all of the Co–Co pairs at 3.51 Å, all at 3.74 Å and all at 3.93 Å (0.8 μB on Co)", "energy_meV_per_magnetic_atom": -6.1}, {"order": "spins opposed in all of the Co–Co pairs at 3.51 Å, all at 3.74 Å and none at 3.93 Å (0.7 μB on Co)", "energy_meV_per_magnetic_atom": -4.0}, {"order": "spins opposed in all of the Co–Co pairs at 3.51 Å, none at 3.74 Å and all at 3.93 Å (0.6 μB on Co)", "energy_meV_per_magnetic_atom": -2.8}, {"order": "no moments", "energy_meV_per_magnetic_atom": 0}]}, "structure": {"cell": {"a": 3.525, "b": 3.769, "c": 3.915}, "sites": [["Ti", "1a", 0, 0, 0], ["Co", "1f", 0.5, 0.5, 0], ["Pt", "1d", 0.5, 0, 0.5], ["Cu", "1g", 0, 0.5, 0.5]], "relaxed_in": "r²SCAN", "starting_structure": "a calculated one from the Alexandria database"}, "ground_state": {"method": "r²SCAN", "program": "dft", "energy_above_hull_meV_per_atom": 75}, "notes_on_the_results": {"notes": ["By their coarse meshes of k-points, the list's energies can be several meV off.", "Spins are parallel out to 3.77 Å, and opposed in all of the Co–Co pairs at 3.92 Å and in none at 5.16 Å. The spins form alternating (001) layers, 3.9 Å apart.", "This is the lowest state found from 11 collinear starts. The list's distances and energies, per Co, are from rougher runs with fewer k-points, on the structure relaxed from parallel spins. With the two compared states relaxed and with the full k-points, this state lies 12.5 meV per Co below the state without moments. The list leaves out further states, from −2.5 up."]}}